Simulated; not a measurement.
{"formula": "Hf2ON2", "space_group": "C2/m", "property": "refractive index and optical absorption", "method": {"name": "r²SCAN by independent particles, moved to HSE06's gap, without excitons, local fields, phonons or spin–orbit coupling", "program": "dft", "known_error": "In our tests on 54 crystals with direct gaps over 1.2 eV, it missed the refractive index measured below the gap by 3% on average, while Abbe numbers were about a quarter too high, and absorption near the edge was often only half the measured."}, "notes": ["The onsets share the error of HSE06's gap. In our tests on 150 semiconductors to which it gave 1 to 4 eV, HSE06 missed the measured gap by 0.3 eV on average, and was up to about 1 eV too narrow in ionic ones.", "Coordinates of k are in the reciprocal axes of the conventional cell.", "The remaining notes are on the crystal's structure and ground state.", "The gap in r²SCAN is typically 20 to 30% too narrow, by our tests."], "values": {"refractive_index_at_long_wavelengths": 2.55, "electronic_permittivity": 6.5, "refractive_index_at_589_nm": 2.65, "refractive_index_at_589_nm_by_polarisation": {"nearly perpendicular to the bc plane": 2.58, "along b": 2.66, "at 4° from c": 2.71}, "birefringence_at_long_wavelengths": 0.105, "birefringence_at_589_nm": 0.129, "abbe_number": 20, "onset_of_direct_absorption_at_1_per_μm_eV": 3.4, "onset_above_band_gap_eV": 0.29, "onset_of_direct_absorption_at_10_per_μm_eV": 4.09, "direct_absorption_at_589_nm_per_μm": 0, "efficiency_of_an_ideal_solar_cell_0.5_μm_thick_by_direct_absorption_percent": 1.5}, "structure": {"cell": {"a": 13.641, "b": 3.25, "c": 8.151, "beta": 100.35}, "sites": [["Hf", "4i", 0.13, 0, 0.4746], ["Hf", "4i", 0.1951, 0, 0.1313], ["Hf", "4i", 0.4689, 0, 0.1918], ["O", "2a", 0, 0, 0], ["O", "4i", 0.2889, 0, 0.3828], ["N", "4i", 0.0366, 0, 0.6568], ["N", "4i", 0.328, 0, 0.0362], ["N", "4i", 0.3741, 0, 0.7147]], "relaxed_in": "r²SCAN", "starting_structure": "a calculated one from the Materials Project"}, "ground_state": {"method": "r²SCAN", "program": "dft", "energy_above_hull_meV_per_atom": 70, "magnetic_order": "none"}, "notes_on_the_results": {"notes": ["Every transition is moved up by 0.75 eV, which makes the least direct gap 3.40 eV, as in HSE06. The band gap in HSE06 is 3.11 eV, and without phonons nothing is absorbed between the two.", "The transition across r²SCAN's least direct gap, at a point near k = (0.39, 0, 0.09), is weak: its Kane energy 2|p|²/m is 0.35 eV, as a mean over polarisations. The first transition at that point whose mean Kane energy is 1 eV or more lies 1.80 eV higher.", "Some polarisation reaches 1 per μm at 3.40 eV, and at 3.71 eV all of them do, a spread of 0.32 eV. The first polarisation lies at 23° from c and the last at 7° from a, 84° apart.", "Up to 10 eV, the mean ε₂, smoothed by 0.1 eV, has a peak of 8.9 at 8.1 eV.", "Sunlight (AM1.5G) offers 1.3 mA/cm² above the band gap of 3.11 eV, of which a film 500 nm thick on a mirror, with no reflection at its front, absorbs 0.6 by direct transitions. With only the radiative loss of a perfect absorber with that gap, a film's efficiency would be 1.5%.", "The remaining notes are on the crystal's structure and ground state.", "The crystal lies 70 meV per atom above another structure of this formula, one from the Materials Project in space group P1."]}, "run_times": {"this_property": ["HSE06 single point with band energies (15 atoms, 60 k-points, bands at 7 k-points): 27 s on 16 vCPUs (AMD EPYC).", "r²SCAN single point with independent-particle optics (15 atoms, 108 k-points, 173 bands, k·p interpolation between the k-points): 94 s on 4 vCPUs (AMD EPYC).", "r²SCAN single point with independent-particle optics (15 atoms, 108 k-points, 1 k-point for the optics, 53 empty bands): 33 s on 4 vCPUs (AMD EPYC).", "Together these used 16 vCPU-minutes."]}}